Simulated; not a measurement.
{"formula": "Fr2WI6", "space_group": "Fm-3m", "property": "Bader charges", "method": {"name": "r²SCAN+U+rVV10 (U = 3 eV on W), with Bader's analysis of the density", "program": "our DFT code", "known_error": "In our tests on over 100 crystals, our DFT code's and VASP's mean charges of an element differed by 0.01 e in the median, and by about 0.3 e at most, in perchlorates, where our DFT code's match a calculation with all the electrons."}, "notes": ["A Bader charge is not an oxidation state: in a salt it's usually smaller, and in an alloy it also counts how the atoms share the space.", "Our own script averages the atoms' charges, and gives any maximum of the density on a bond between two like atoms of a non-metal or metalloid to those atoms.", "The values leave out spin–orbit coupling.", "The remaining notes are on the crystal's structure and ground state.", "Nearly all the compounds of Fr from which the hull is built are copies of like elements' compounds, so a missing competing phase is likelier than usual.", "The magnetic orders were compared without spin–orbit coupling, which is strong on W, and can change which is lowest.", "r²SCAN+U+rVV10 can choose the wrong magnetic order, or give one to a crystal that really has none."], "caution": "The crystal's structure or ground state is in some doubt; see the notes after the results.", "structure": {"cell": {"a": 11.55}, "sites": [["Fr", "8c", 0.25, 0.25, 0.25], ["W", "4a", 0, 0, 0], ["I", "24e", 0.241, 0, 0]], "relaxed_in": "r²SCAN+U+rVV10 (U = 3 eV on W)", "starting_structure": "a guess, made by putting other elements into another crystal's structure, with its cell estimated from like compounds, by learned potentials and a fit to DFT's volumes"}, "values": {"mean_charges_e": {"Fr": 0.83, "W": 1.44, "I": -0.52}, "mean_basin_volumes_Å3": {"Fr": 42.9, "W": 16.6, "I": 47.0}}, "ground_state": {"method": "r²SCAN+U+rVV10", "program": "our DFT code", "energy_above_hull_meV_per_atom": 5, "magnetic_order": "antiferromagnetic"}, "notes_on_the_results": {"notes": ["The remaining notes are on the crystal's structure and ground state.", "The spins lie 8.2 Å or more apart and hardly couple, so they would be paramagnetic at all but the lowest temperatures.", "The ground state's band edges weren't searched for again with spin–orbit coupling, so its gap with that may be too wide.", "The gap in r²SCAN+U+rVV10 may be too narrow, but a U on Mo or W can also open a gap in a crystal that is really a metal."]}, "run_times": {"this_property": ["Our DFT code, r²SCAN+U+rVV10 single point with Bader charges (18 atoms, 64 k-points, spin-polarised): 1.8 min on 16 vCPUs (Intel Xeon)."]}}